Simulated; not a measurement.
{"formula": "Na3WO4Cl", "space_group": "P4/nmm", "property": "the band gap in LAK, TASK, mTASK or HLE17, semilocal stand-ins for a hybrid", "method": {"name": "a meta-GGA made for gaps, starting from the crystal as relaxed in r²SCAN", "program": "VASP 6.6.1", "settings": {"functional": "HLE17"}, "run_in": "HLE17", "in_general": "Each meta-GGA is self-consistent on the ground state's structure and magnetic order, without spin–orbit coupling. Against measured gaps, our mean signed errors for s–p semiconductors and for insulators over 4.5 eV were: TASK +0.1 and −0.5 eV, mTASK +0.4 and +0.5, LAK −0.2 and −2.4, HLE17 −0.3 and −1.7, and r²SCAN −0.6 and −2.5. All were low for oxides with empty d shells, and TASK averaged −0.7 in oxides and fluorides. VASP gives the levels, and our own scripts find the band edges. Any check in GPAW calls Libxc through a wrapper of our own for LAK and HLE17, and makes some of its PAW files afresh.", "caveats": ["HLE17's authors scaled its exchange and correlation empirically, partly to match semiconductors' measured band gaps, and this crystal may have been among those used."]}, "structure": {"origin_choice": 2, "cell": {"a": 7.466, "c": 5.31}, "sites": [["Na", "2c", 0.25, 0.25, 0.3536], ["Na", "4d", 0, 0, 0], ["W", "2b", 0.75, 0.25, 0.5], ["O", "8i", 0.25, 0.5593, 0.298], ["Cl", "2c", 0.25, 0.25, 0.8386]], "relaxed_in": "r²SCAN", "starting_structure": "a measured one from the Crystallography Open Database"}, "values": {"band_gap_in_HLE17_in_eV": 5.11, "excess_of_the_least_direct_gap_over_the_band_gap_in_HLE17_in_eV": 0.03}, "notes_on_the_results": {"notes": ["Band gap in HLE17, by VASP, on the structure that r²SCAN gave: 5.11 eV, indirect, from R to Γ. The least direct gap is 5.14 eV, at Γ.", "Band gap in r²SCAN itself, by our DFT code in the ground state: 5.29 eV, indirect, from Z to Γ."]}, "run_times": {"this_calculation": ["VASP, HLE17 ground state and band-edge search (18 atoms, 45 k-points): 4.9 min on 16 vCPUs (AMD EPYC)."]}}